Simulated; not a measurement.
{"material": "amorphous P₀.₆Ga₀.₄O₂.₁ on 4H-SiC", "family": "amorphous insulators on GaN and silicon carbide", "design": {"channel": "4H-SiC", "host": "P", "guest": "Ga", "share": 0.4, "nitrogen": 0}, "what": "one cell of amorphous P₀.₆Ga₀.₄O₂.₁", "formula": "Ga15O80P23", "method": "Quenched from the melt with the learned potential PET-MAD, which also gave the vibrations, and relaxed with its cell in r²SCAN (our DFT code). The gap with vibrations is from one snapshot, so its difference from the gap at rest is noisy. A gap is at Γ. It passes over one filled level for every 20 anions, and up to as many empty ones that are spread over fewer than ten atoms. The optical permittivity is from r²SCAN in VASP.", "check_against_measurements": {"summary": "Barriers for holes were compared with 18 photoemission values from three groups, mostly of simple oxides on GaN. A change of insulator within one group's values was 0.63 eV off, against 1.03 eV for predicting no change, but among the metal oxides alone it was hardly better than predicting no change. Barriers for electrons failed the same check (1.6 eV off, no better than no change), and oxynitrides, the interface's own dipole and the other properties are unchecked.", "properties": {"barrier for holes": {"bar": "missed, with an error in a change of 0.63 eV, where 0.5 was allowed and predicting no change gives 1.03", "least_change_taken_as_resolved": "0.65 eV"}}, "failed": {"barrier for electrons": "an error in a change of 1.63 eV, against a bar of 0.50 and 1.60 for predicting no change"}}, "known_limit": "Against 12 measured cases on GaN and SiC, ten of this method's conduction edges were within about 0.8 eV, as often high as low. MgO's was about 3 eV too low, and that of an oxide of Al and Ti 1.5 eV too high. So a change in the barrier for electrons between insulators was no better than predicting none.", "caveats": ["By our own rule, a cell is partly crystallised if its cations' strongest Bragg peak is over half a perfect crystal's. Glassy ones have 0.15 to 0.4 of it, and some lie between.", "The hybrid's gaps of these glasses can miss those of real films by about 2 eV either way. Silica's is 9.9 eV against a measured 8.9 (Afanas'ev and Stesmans, 2000), and MgO's barriers on GaN are 2.3 eV for holes and 0.1 for electrons, against a measured 1.2 and 2.8 (Supardan and colleagues, 2019)."], "quench_ps": 14.7, "partly_crystallised": false, "density_g_cm3": 2.929, "optical_permittivity_zz": 2.332, "gap_ev": {"r2scan": 4.31, "hse06": 5.537, "dielectric_dependent_pbe0": 8.24, "dielectric_dependent_pbe0_with_vibrations": 8.346}, "cations": {"Ga": {"anions_around": 4.4, "median_bond_angstrom": 1.854}, "P": {"anions_around": 4.0, "median_bond_angstrom": 1.531}}, "largest_force_left_ev_angstrom": 0.055, "structure_from_learned_potential": {"lattice_angstrom": [[12.021, 0.0, 0.0], [0.0, 12.021, 0.0], [0.0, 0.0, 12.021]], "sites_fractional": [["Ga", 0.9058, 0.1664, 0.2177], ["O", 0.7704, 0.6589, 0.0121], ["Ga", 0.9273, 0.0827, 0.7783], ["O", 0.5546, 0.0831, 0.1569], ["O", 0.6617, 0.2959, 0.7145], ["O", 0.4983, 0.611, 0.4414], ["O", 0.4101, 0.9476, 0.6722], ["P", 0.7653, 0.4661, 0.4388], ["O", 0.6759, 0.6789, 0.6419], ["Ga", 0.2673, 0.916, 0.6244], ["O", 0.2357, 0.2327, 0.8017], ["O", 0.8999, 0.2771, 0.0556], ["O", 0.6152, 0.9799, 0.6506], ["O", 0.623, 0.5042, 0.7463], ["P", 0.8388, 0.9332, 0.9554], ["O", 0.7012, 0.2415, 0.9202], ["O", 0.5732, 0.3112, 0.5253], ["O", 0.9045, 0.4943, 0.9852], ["O", 0.0626, 0.1229, 0.5069], ["O", 0.6436, 0.6874, 0.8417], ["O", 0.7418, 0.1904, 0.5557], ["O", 0.4396, 0.5637, 0.9649], ["O", 0.0321, 0.6963, 0.1589], ["O", 0.3612, 0.2331, 0.1515], ["O", 0.5207, 0.8147, 0.5528], ["Ga", 0.9193, 0.4111, 0.1332], ["P", 0.4214, 0.4398, 0.974], ["O", 0.1047, 0.2792, 0.0149], ["Ga", 0.5896, 0.3008, 0.376], ["P", 0.1818, 0.4874, 0.71], ["O", 0.666, 0.9634, 0.2792], ["O", 0.4674, 0.3446, 0.298], ["P", 0.6925, 0.1203, 0.8844], ["O", 0.7561, 0.133, 0.1891], ["O", 0.1734, 0.2672, 0.602], ["O", 0.1418, 0.4099, 0.3717], ["P", 0.65, 0.0893, 0.2401], ["P", 0.325, 0.6771, 0.6982], ["O", 0.3219, 0.5052, 0.4072], ["O", 0.0082, 0.1181, 0.1116], ["O", 0.0018, 0.1967, 0.6974], ["P", 0.3759, 0.6142, 0.4651], ["Ga", 0.6183, 0.6939, 0.5036], ["O", 0.3017, 0.4026, 0.9723], ["P", 0.5117, 0.9318, 0.5984], ["O", 0.1366, 0.9666, 0.6684], ["O", 0.2519, 0.8297, 0.1976], ["O", 0.0026, 0.9026, 0.4454], ["P", 0.9589, 0.9437, 0.3346], ["O", 0.2465, 0.5921, 0.7617], ["Ga", 0.9917, 0.3763, 0.3911], ["O", 0.2876, 0.4126, 0.2244], ["O", 0.7504, 0.9698, 0.4715], ["Ga", 0.4403, 0.6922, 0.0485], ["P", 0.2287, 0.4812, 0.3197], ["P", 0.2775, 0.2703, 0.6865], ["P", 0.6814, 0.2966, 0.5923], ["P", 0.0525, 0.2218, 0.585], ["Ga", 0.4021, 0.0862, 0.1807], ["O", 0.4364, 0.8915, 0.3262], ["O", 0.1252, 0.5113, 0.6057], ["P", 0.2703, 0.88, 0.0809], ["P", 0.7319, 0.8972, 0.3733], ["Ga", 0.6401, 0.3784, 0.8455], ["O", 0.9819, 0.1531, 0.9047], ["O", 0.8875, 0.4849, 0.4106], ["O", 0.3564, 0.5972, 0.5898], ["O", 0.7434, 0.8455, 0.9266], ["O", 0.9867, 0.3126, 0.5264], ["O", 0.6753, 0.7881, 0.3893], ["O", 0.5835, 0.755, 0.0263], ["O", 0.1173, 0.4399, 0.8094], ["O", 0.7124, 0.3865, 0.3525], ["O", 0.3188, 0.9989, 0.0921], ["O", 0.038, 0.9148, 0.2429], ["O", 0.7594, 0.3992, 0.5557], ["O", 0.8177, 0.5881, 0.7725], ["O", 0.7843, 0.4925, 0.1448], ["P", 0.3972, 0.3448, 0.1947], ["O", 0.8946, 0.8898, 0.0605], ["O", 0.9262, 0.0661, 0.3338], ["P", 0.3906, 0.9816, 0.4042], ["O", 0.8957, 0.0055, 0.6435], ["O", 0.9174, 0.9428, 0.859], ["O", 0.3479, 0.8092, 0.0098], ["O", 0.5848, 0.065, 0.8811], ["O", 0.1534, 0.8875, 0.0281], ["O", 0.493, 0.3705, 0.8984], ["O", 0.6895, 0.4742, 0.9589], ["O", 0.1892, 0.5975, 0.0544], ["O", 0.2508, 0.7649, 0.6463], ["O", 0.1882, 0.5907, 0.2674], ["O", 0.3146, 0.7121, 0.4159], ["O", 0.2883, 0.948, 0.4696], ["O", 0.4878, 0.01, 0.4886], ["O", 0.2881, 0.4036, 0.6957], ["Ga", 0.7489, 0.0465, 0.6144], ["P", 0.1091, 0.5953, 0.1456], ["O", 0.7085, 0.5751, 0.4472], ["O", 0.0444, 0.4888, 0.1732], ["O", 0.7687, 0.1031, 0.7772], ["O", 0.6163, 0.1552, 0.3426], ["Ga", 0.3643, 0.764, 0.278], ["O", 0.847, 0.8731, 0.3129], ["P", 0.7874, 0.5241, 0.0194], ["Ga", 0.0287, 0.986, 0.5697], ["P", 0.6814, 0.7336, 0.9521], ["Ga", 0.0337, 0.8422, 0.1099], ["O", 0.4232, 0.7061, 0.762], ["O", 0.3711, 0.0849, 0.3318], ["O", 0.7752, 0.0447, 0.9764], ["O", 0.9387, 0.3096, 0.2635], ["Ga", 0.1838, 0.3375, 0.9004], ["O", 0.4591, 0.4118, 0.1038], ["O", 0.3736, 0.215, 0.6388], ["P", 0.7008, 0.6047, 0.7424], ["P", 0.9998, 0.205, 0.0164], ["O", 0.4321, 0.6638, 0.1948]]}, "structure_after_r2scan": {"lattice_angstrom": [[11.88, -0.022, 0.018], [-0.022, 11.878, 0.235], [0.018, 0.235, 12.21]], "sites_fractional": [["Ga", 0.9112, 0.1664, 0.2156], ["O", 0.7593, 0.6598, 0.0215], ["Ga", 0.9248, 0.0748, 0.7797], ["O", 0.5538, 0.0994, 0.1633], ["O", 0.6476, 0.3014, 0.7132], ["O", 0.5009, 0.607, 0.4496], ["O", 0.4018, 0.9425, 0.6741], ["P", 0.7695, 0.473, 0.4444], ["O", 0.6824, 0.6974, 0.649], ["Ga", 0.2599, 0.9092, 0.6246], ["O", 0.245, 0.2131, 0.792], ["O", 0.9212, 0.2833, 0.0437], ["O", 0.6101, 0.9684, 0.6549], ["O", 0.6661, 0.5102, 0.7479], ["P", 0.8295, 0.9305, 0.9604], ["O", 0.7111, 0.246, 0.9154], ["O", 0.5687, 0.318, 0.5232], ["O", 0.9082, 0.5086, 0.9803], ["O", 0.0549, 0.1107, 0.5084], ["O", 0.6368, 0.687, 0.8478], ["O", 0.732, 0.1889, 0.563], ["O", 0.4328, 0.5694, 0.9609], ["O", 0.0407, 0.6932, 0.1363], ["O", 0.3544, 0.2404, 0.1582], ["O", 0.5088, 0.8077, 0.5591], ["Ga", 0.9398, 0.4152, 0.1188], ["P", 0.423, 0.443, 0.9669], ["O", 0.1267, 0.2473, 0.0092], ["Ga", 0.5916, 0.3102, 0.3773], ["P", 0.1739, 0.4706, 0.7068], ["O", 0.665, 0.9731, 0.2835], ["O", 0.4734, 0.352, 0.2912], ["P", 0.6915, 0.1243, 0.8839], ["O", 0.7586, 0.1438, 0.1883], ["O", 0.1741, 0.251, 0.5958], ["O", 0.1424, 0.4084, 0.3644], ["P", 0.6518, 0.1014, 0.2433], ["P", 0.3164, 0.6648, 0.6919], ["O", 0.3222, 0.5054, 0.404], ["O", 0.0017, 0.1065, 0.1089], ["O", 0.9982, 0.1891, 0.6938], ["P", 0.3757, 0.612, 0.4649], ["Ga", 0.6177, 0.6948, 0.5144], ["O", 0.3039, 0.398, 0.9621], ["P", 0.5044, 0.9253, 0.6021], ["O", 0.1282, 0.9565, 0.6712], ["O", 0.2502, 0.8389, 0.1993], ["O", 0.0003, 0.894, 0.4489], ["P", 0.9575, 0.9354, 0.338], ["O", 0.2368, 0.5768, 0.7557], ["Ga", 0.9904, 0.3717, 0.3857], ["O", 0.2932, 0.4253, 0.2208], ["O", 0.7488, 0.9756, 0.4736], ["Ga", 0.4119, 0.6876, 0.0529], ["P", 0.2305, 0.4844, 0.316], ["P", 0.2803, 0.2577, 0.6766], ["P", 0.6742, 0.2981, 0.5945], ["P", 0.0494, 0.2106, 0.5815], ["Ga", 0.4001, 0.0933, 0.1882], ["O", 0.4342, 0.8972, 0.3286], ["O", 0.1111, 0.4961, 0.6069], ["P", 0.2681, 0.8943, 0.084], ["P", 0.7259, 0.9031, 0.3796], ["Ga", 0.6522, 0.3833, 0.8459], ["O", 0.9829, 0.1448, 0.9027], ["O", 0.8932, 0.486, 0.4117], ["O", 0.3465, 0.5876, 0.5858], ["O", 0.7283, 0.8483, 0.936], ["O", 0.986, 0.304, 0.5197], ["O", 0.6617, 0.7963, 0.3979], ["O", 0.5655, 0.7476, 0.0276], ["O", 0.1155, 0.4145, 0.807], ["O", 0.7099, 0.4058, 0.3559], ["O", 0.3177, 0.0139, 0.0953], ["O", 0.0335, 0.8964, 0.2492], ["O", 0.7615, 0.3963, 0.5561], ["O", 0.8342, 0.6413, 0.7874], ["O", 0.8001, 0.487, 0.1454], ["P", 0.3996, 0.3516, 0.1921], ["O", 0.885, 0.8865, 0.0658], ["O", 0.932, 0.0609, 0.3298], ["P", 0.3884, 0.9833, 0.4079], ["O", 0.8874, 0.9958, 0.6502], ["O", 0.9099, 0.936, 0.8654], ["O", 0.3466, 0.8258, 0.014], ["O", 0.5784, 0.0772, 0.8835], ["O", 0.1497, 0.9051, 0.0327], ["O", 0.4998, 0.3821, 0.892], ["O", 0.6934, 0.4715, 0.9667], ["O", 0.2289, 0.6226, 0.062], ["O", 0.2418, 0.7553, 0.641], ["O", 0.1851, 0.5961, 0.2652], ["O", 0.3157, 0.713, 0.4158], ["O", 0.2842, 0.947, 0.4718], ["O", 0.4862, 0.0072, 0.4923], ["O", 0.2848, 0.3921, 0.6871], ["Ga", 0.7422, 0.0421, 0.6191], ["P", 0.1309, 0.6026, 0.1345], ["O", 0.7212, 0.5858, 0.4633], ["O", 0.0775, 0.4853, 0.1372], ["O", 0.7654, 0.1022, 0.7782], ["O", 0.6239, 0.1657, 0.3448], ["Ga", 0.3641, 0.7697, 0.2784], ["O", 0.8403, 0.8707, 0.3218], ["P", 0.7905, 0.5265, 0.0231], ["Ga", 0.0176, 0.9718, 0.5741], ["P", 0.667, 0.7318, 0.9591], ["Ga", 0.0294, 0.8474, 0.1096], ["O", 0.4158, 0.6916, 0.7544], ["O", 0.3712, 0.0917, 0.3375], ["O", 0.7707, 0.046, 0.9771], ["O", 0.9495, 0.311, 0.255], ["Ga", 0.198, 0.3137, 0.8926], ["O", 0.4612, 0.4128, 0.0953], ["O", 0.3784, 0.2092, 0.626], ["P", 0.7178, 0.6281, 0.7516], ["P", 0.0083, 0.1941, 0.0111], ["O", 0.4254, 0.6646, 0.1993]]}, "run_times": ["r²SCAN and HSE06 on the channel's crystal in our DFT code (8 atoms): 8 s on 16 vCPUs (Intel Xeon).", "melt, quench and vibrations of the glass with PET-MAD, 6 runs (118 atoms): 2,053 to 2,282 s each on 4 vCPUs (AMD EPYC).", "r²SCAN relaxation of the glass in our DFT code, 6 runs (118 atoms): 238 to 796 s each on 16 vCPUs (AMD EPYC, Intel Xeon).", "levels of the glass in our DFT code, once with HSE06 and twice with dielectric-dependent PBE0, 6 runs (118 atoms): 282 to 841 s each on 16 vCPUs (AMD EPYC, Intel Xeon).", "melt and quench of the insulator on the channel with PET-MAD, 10 runs (285 atoms): 935 to 1,961 s each on 16 vCPUs (AMD EPYC).", "r²SCAN relaxation of the stack in our DFT code, 10 runs (381 atoms): 214 to 496 s each on 16 vCPUs (AMD EPYC, Intel Xeon)."]}